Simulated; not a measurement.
{"formula": "AlPS4", "space_group": "P-42c", "property": "point defect", "of": {"defect": "S vacancy"}, "method": {"name": "HSE06 supercell at one k-point, with the atoms held where r²SCAN+rVV10 left them after a search in PBEsol, and corrected for its size", "program": "VASP 6.6.1, with our DFT code for the band gap and the permittivities, and pydefect 0.10.1 for the correction", "known_error": "Seven anion vacancies' levels were 0.5 eV from measured ones on average."}, "notes": ["Charges from +2 to −2 were calculated, in a supercell of 48 atoms whose images lie 11.4 Å apart. There, at one mean-value k-point, away from Γ, VASP relaxed 17 defect structures with PBEsol, and then, with r²SCAN+rVV10, the best at each charge that the defect held. A relaxation stops, often at its first step in the second functional, once it is predicted to gain under 4 meV more in the first or 8 meV in the second, and that gain is counted. One that runs out of steps may have up to 50 meV left. The size correction (after Kumagai and Oba) uses a static permittivity of 4.8 to 5.8 by axis.", "Only the nearest neighbours are listed, so longer bonds may be left out.", "The remaining notes are on the crystal's structure and ground state.", "The gap in r²SCAN+rVV10 is typically 20 to 30% too narrow, by our tests."], "caution": "Some of these results are doubtful; see the notes after them.", "values": {"host_band_gap_eV": 3.73, "stable_charges": [1, 0, -2], "transition_levels": [{"charges": "+1/0", "above_valence_band_eV": 0.75, "below_conduction_band_eV": 2.97}, {"charges": "0/-2", "above_valence_band_eV": 2.68, "below_conduction_band_eV": 1.04}]}, "structure": {"cell": {"a": 5.678, "c": 8.967}, "sites": [["Al", "2a", 0, 0, 0.25], ["P", "2b", 0.5, 0, 0.25], ["S", "8n", 0.2042, 0.2764, 0.6235]], "relaxed_in": "r²SCAN+rVV10", "starting_structure": "a calculated one from the Materials Project"}, "ground_state": {"method": "r²SCAN+rVV10", "program": "our DFT code", "energy_above_hull_meV_per_atom": 0, "magnetic_order": "none"}, "notes_on_the_results": {"notes": ["VASP then ran HSE06 on five of the defect's structures and on the perfect cell, with the atoms held. Those are the states that were stable in r²SCAN or might become so, and the hybrid hasn't tested any other charge. The valence-band top is the perfect cell's highest level, moved by r²SCAN's step from its k-point to the true top, and the gap of 3.7 eV is HSE06's by our DFT code.", "As the Fermi level rises through the gap, the defect's charge goes from +1 to 0, then −2. (+1/0) lies 0.75 eV above the valence-band top and 2.97 eV below the conduction-band bottom. (0/−2) lies 2.68 eV above the valence-band top and 1.04 eV below the conduction-band bottom. It takes more than one electron at once (negative U), and there the charge −1 lies 0.25 eV higher.", "Counting from the valence-band top, the study from r²SCAN+rVV10's energies, in the same gap, has (+1/0) at 0.81 eV; (0/−2) at 2.65 eV.", "At a charge of +1, with one unpaired electron and 93% of the atoms' spin on one P and three S, one Al atom nearby moves 1.4 Å away from the site, and then has 4 S at 2.23 to 2.41 Å. At a charge of 0, one Al atom nearby moves 1.3 Å away from the site, and then has 4 S at 2.18 to 2.45 Å. At a charge of −2, one S atom nearby moves 2.0 Å, to lie between two empty sites, and then has 2 Al at 2.19 Å.", "At a charge of 0 and −2 at least one starting structure didn't settle, or rearranged the whole cell, and is left out.", "HSE06 often makes so wide a gap too narrow, by a few tenths of an eV or, in the widest, by over 2 eV, so levels may lie further from one edge or both than is given, and one just inside the true gap may be missed."]}, "run_times": {"this_property": ["Our DFT code, r²SCAN single point, 2 runs (12 atoms): 7 s (36 k-points) and 13 s (150 k-points) on 4 vCPUs (AMD EPYC).", "Our DFT code, r²SCAN single point with band energies, 4 runs (12 atoms): from 8 s (64 k-points, bands at 4 k-points) to 15 s (36 k-points, bands at 44 k-points) on 4 vCPUs (AMD EPYC), summing to 43 s.", "Our DFT code, HSE06 single point with band energies (12 atoms, 32 k-points, bands at 2 k-points): 41 s on 16 vCPUs (AMD EPYC).", "Our DFT code, r²SCAN DFPT Γ-point phonons, permittivity and Born charges with their ground state (12 atoms, 36 k-points, further k-points of its own for the field's response): 16 s on 16 vCPUs (AMD EPYC).", "pydefect, finite-size charge corrections, 20 runs: 2 to 3 s each on 4 vCPUs (Intel Xeon), summing to 43 s.", "Its runs, timed or not, include those on the perfect crystal, and the semilocal search for the defect's structures."]}}